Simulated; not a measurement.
{"formula": "WCrB2", "space_group": "I-4m2", "property": "magnetic ground state among collinear orders", "method": {"name": "r²SCAN", "program": "dft", "known_error": "On metals of V to Ni other than oxides and halides in our tests, it told rightly whether a magnet has a net moment or is an antiferromagnet in 82 of 96, made strong magnets' net moments 14% too large on average, and gave moments to 13 of 22 that have no magnetic order. Its competing phases and elements may have used any of our builds. Put on one zero, their energies agreed within 0.13 meV per atom in nine of ten, but about one magnetic run in fifty ended in another state."}, "notes": ["The moments are spins alone, and a site's is that within a sphere whose radius is about 0.4 of its atom's shortest bond.", "The values with spin–orbit coupling rest on a further run, with no atom moved and the spins started along c. All the others leave it out.", "Plain r²SCAN's moments in the antiferromagnetic metals that we tested were about right where the measured ones are large, but 1 to 2 μB too high where those are about 2 μB or less. Plain r²SCAN also gives moments, small or large, to many metals that have no magnetic order."], "caution": "Some of these results are doubtful; see the notes after them.", "structure": {"cell": {"a": 3.056, "c": 16.283}, "sites": [["W", "4e", 0, 0, 0.1956], ["Cr", "4f", 0, 0.5, 0.0519], ["B", "4e", 0, 0, 0.3513], ["B", "4f", 0, 0.5, 0.5859]], "relaxed_in": "r²SCAN", "starting_structure": "a calculated one from the Open Quantum Materials Database"}, "values": {"magnetic_order": "antiferromagnetic", "kind_of_order_is_decided_in_this_method": true, "net_moment_μB_per_formula_unit": 0.0, "site_moments_μB": {"Cr": [1.4, -1.4]}, "with_spin_orbit": {"sizes_of_spin_moments_μB": {"Cr": 1.4}}, "without_it_on_the_same_k_points": {"sizes_of_spin_moments_μB": {"Cr": 1.4}}, "list_of_orders": [{"order": "the ground state's order (spins opposed in half of the Cr–Cr pairs at 2.73 Å, all at 3.03 Å and all at 6.48 Å)", "energy_meV_per_magnetic_atom": -92}, {"order": "spins opposed in half of the Cr–Cr pairs at 2.73 Å, all at 3.03 Å and none at 6.48 Å", "energy_meV_per_magnetic_atom": -70}, {"order": "spins opposed in half of the Cr–Cr pairs at 2.73 Å, half at 3.03 Å and half at 6.48 Å (0.9 μB on Cr)", "energy_meV_per_magnetic_atom": -39}, {"order": "spins opposed in none of the Cr–Cr pairs at 2.73 Å, none at 3.03 Å and all at 6.48 Å (0.5 μB on Cr)", "energy_meV_per_magnetic_atom": -2.1}, {"order": "parallel spins (0.5 μB on Cr)", "energy_meV_per_magnetic_atom": 0}]}, "ground_state": {"method": "r²SCAN", "program": "dft", "energy_above_hull_meV_per_atom": 0}, "notes_on_the_results": {"notes": ["By their coarse meshes of k-points, the list's energies can be several meV off.", "Spins are opposed in half of the Cr–Cr pairs at 2.74 Å and in all at 3.06 Å.", "This is the lowest state found from 15 collinear starts. The list's distances and energies, per Cr, are from rougher runs with fewer k-points, on the structure relaxed from parallel spins. With the two compared states relaxed and with the full k-points, this state lies 108 meV per Cr below parallel spins. The list leaves out further states, from −1.4 up."]}}